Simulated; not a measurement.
{"formula": "TiNb3Ga2N2", "space_group": "P3m1", "property": "plasma frequency and Fermi velocity", "method": {"name": "r²SCAN", "program": "The DFT code and BoltzTraP2 26.3.1", "known_error": "In our tests on 28 metals, its plasma frequencies missed the measured ones by 13% in the median and were mostly too high, most of all in the magnets Fe and FeSn, at 1.7 and 2.6 times the measured."}, "notes": ["BoltzTraP2 interpolated the bands from 589 irreducible k-points. The sums over the Fermi surface are at 300 K, without spin–orbit coupling. The plasma frequency is Drude's, unscreened. All electrons are taken to have one mean free path λ, which isn't calculated. Correlations that make electrons heavier are left out."], "structure": {"cell": {"a": 3.001, "c": 13.968}, "sites": [["Ti", "1a", 0, 0, 0], ["Nb", "1a", 0, 0, 0.3128], ["Nb", "1b", "1/3", "2/3", 0.5074], ["Nb", "1b", "1/3", "2/3", 0.8248], ["Ga", "1a", 0, 0, 0.6656], ["Ga", "1b", "1/3", "2/3", 0.1541], ["N", "1c", "2/3", "1/3", 0.4103], ["N", "1c", "2/3", "1/3", 0.9207]], "relaxed_in": "r²SCAN", "starting_structure": "a calculated one from the Open Quantum Materials Database"}, "values": {"plasma_frequency_eV": 3.29, "rms_fermi_velocity_1e5_m_per_s": 4.02, "resistivity_times_mean_free_path_1e-16_ohm_m2": 19.4, "lowest_plasma_frequency_eV": 1.38, "highest_plasma_frequency_eV": 3.9, "resistivity_times_mean_free_path_along_best_axis_1e-16_ohm_m2": 13.9, "resistivity_times_mean_free_path_along_worst_axis_1e-16_ohm_m2": 90.4}, "ground_state": {"method": "r²SCAN", "program": "dft", "energy_above_hull_meV_per_atom": 100, "magnetic_order": "none"}, "notes_on_the_results": {"notes": ["The plasma frequency is 3.90 eV in the ab plane and 1.38 along c, with a root mean square of 3.29. On their own k-mesh, these sums have 0.35 states per eV and atom at the Fermi level.", "The resistivity times λ is 13.9 × 10⁻¹⁶ Ω m² in the ab plane and 90.4 along c, with a harmonic mean of 19.4."]}, "run_times": {"this_property": ["r²SCAN single point with band energies (8 atoms, 441 k-points, bands at 100 k-points): 21 s on 4 vCPUs (Intel Xeon).", "r²SCAN single point with band energies, 4 runs (8 atoms, 441 k-points): from 8 s (bands at 320 k-points) to 23 s (bands at 589 k-points) on 16 vCPUs, summing to 59 s.", "BoltzTraP2, band interpolation and Boltzmann transport, 3 runs (8 atoms, 6 bands): from 6 s (100 irreducible k-points) to 6 s (589 irreducible k-points) on 4 vCPUs (AMD EPYC), summing to 18 s.", "Together these used 18 vCPU-minutes."]}}